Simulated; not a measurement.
{"formula": "Ba2TiSe4", "space_group": "P2_1/m", "property": "band gap under pressure", "method": {"name": "r²SCAN+rVV10, from cells of slightly less and more volume with the shape and atoms relaxed, at 0 K", "program": "dft", "known_error": "In our tests of r²SCAN on nine mostly stiff crystals without moments, the gap's dE/d ln V was on average 1.0 eV from the measured one and its dE/dP 7 meV per GPa, though a soft crystal's error per GPa can be many times that."}, "notes": ["The remaining notes are on the crystal's structure and ground state.", "The gap in r²SCAN+rVV10 is typically 20 to 30% too narrow, by our tests."], "caution": "Some of these results are doubtful; see the notes after them.", "structure": {"cell": {"a": 7.06, "b": 7.023, "c": 9.27, "beta": 109.28}, "sites": [["Ba", "2e", 0.2087, 0.25, 0.0408], ["Ba", "2e", 0.2935, 0.25, 0.5792], ["Ti", "2e", 0.791, 0.25, 0.2096], ["Se", "2e", 0.5793, 0.25, 0.3633], ["Se", "2e", 0.6269, 0.25, 0.9398], ["Se", "4f", 0.0157, 0.5088, 0.2754]], "relaxed_in": "r²SCAN+rVV10", "starting_structure": "a calculated one from the Alexandria database"}, "values": {"gap_slope_with_pressure_meV_per_GPa": -44.3, "gap_slope_with_log_volume_eV": 1.28, "least_direct_gap_slope_with_log_volume_eV": 0.9, "hydrostatic_bulk_modulus_GPa": 28.9}, "ground_state": {"method": "r²SCAN+rVV10", "program": "dft", "energy_above_hull_meV_per_atom": 0, "band_gap_eV": 2.16, "magnetic_order": "none"}, "notes_on_the_results": {"notes": ["With 2% less and more volume (steps of 0.02 in ln V), and the shape and atoms relaxed, the pressure changes by +0.60 and −0.56 GPa, which is a bulk modulus of 28.9 GPa. Each 1% of volume changes a by 0.61%, b by 0.38% and c by −0.06%, and the angles too.", "The r²SCAN+rVV10 gap changes by −28 meV when squeezed and by +23 meV when stretched, so dE/d ln V is 1.28 eV and dE/dP is −44.3 meV per GPa.", "The least direct gap changes by −20 meV when squeezed and by +16 meV when stretched, so its dE/d ln V is 0.90 eV and its dE/dP is −31.1 meV per GPa.", "A slope of under 1 eV in the volume is within the method's error, so even its sign is unsure."]}, "run_times": {"this_property": ["r²SCAN+rVV10 relaxation in a fixed cell, 7 runs (14 atoms, 96 k-points): from 23 s (3 steps) to 47 s (5 steps) on 16 vCPUs (AMD EPYC), summing to 3.6 min.", "r²SCAN+rVV10 single point with band energies, 3 runs (14 atoms, 24 k-points): from 13 s (bands at 40 k-points) to 16 s (bands at 60 k-points) on 16 vCPUs (AMD EPYC), summing to 43 s.", "Together these used 70 vCPU-minutes."]}}